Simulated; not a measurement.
{"formula": "TiNiSb", "space_group": "F-43m", "property": "shifts of the vibrations at Γ with pressure", "method": {"name": "harmonic modes at Γ, from force constants by displacements in r²SCAN, in cells with 2% less and more volume, with the shape and atoms relaxed, in the same magnetic order", "program": "The DFT code, with our own scripts for the modes and their slopes", "known_error": "In our only test on a metal, Sb, the slope was nearly twice the measured one, while in 14 insulators without moments, half of 62 measured slopes, all under 10 cm⁻¹ per GPa, were met within 0.4."}, "notes": ["A Grüneisen parameter is −d ln ν/d ln V, and a slope is that times the frequency over the bulk modulus, both at zero pressure and 0 K.", "In our tests on 20 non-magnetic metals in r²SCAN, 1.5 times the k-points along each axis changed the highest line's Grüneisen parameter by 3% or less in 18, and by 10 and 14% in the other two.", "The magnetic order lowers the symmetry, and so splits some lines. Their means are given.", "In our tests, two codes' Grüneisen parameters differed by up to 0.15 for lines above 170 cm⁻¹, and mostly by up to 0.4 for those from 90 to 150, and none under 90 was compared.", "The k-points can move a metal's low modes far: in our tests a denser mesh raised one by half in one metal, and made a large imaginary one real in another.", "The values leave out spin–orbit coupling."], "caution": "Some of these results are doubtful; see the notes after them.", "values": {"highest_mode_slope_cm-1_per_GPa": 3.5, "highest_mode_gruneisen_parameter": 2.02, "least_gruneisen_parameter_of_modes_from_50_cm-1": 1.83, "modes": [{"frequency_cm-1": 211, "symmetry": "T2", "allowed_in": "Raman and infrared", "gruneisen_parameter": 1.83, "slope_cm-1_per_GPa": 3.0, "kinetic_energy_and_motion": "Sb 45%, Ni 42%; stretches Ni–Sb"}, {"frequency_cm-1": 227, "symmetry": "T2", "allowed_in": "Raman and infrared", "gruneisen_parameter": 2.02, "slope_cm-1_per_GPa": 3.5, "kinetic_energy_and_motion": "Ti 66%, Ni 32%"}], "bulk_modulus_GPa": 131}, "structure": {"cell": {"a": 5.917}, "sites": [["Ti", "4a", 0, 0, 0], ["Ni", "4c", 0.25, 0.25, 0.25], ["Sb", "4b", 0.5, 0.5, 0.5]], "relaxed_in": "r²SCAN", "starting_structure": "a measured one from the Crystallography Open Database"}, "ground_state": {"method": "r²SCAN", "program": "dft", "energy_above_hull_meV_per_atom": 52, "magnetic_order": "antiferromagnetic"}, "notes_on_the_results": {"notes": ["If it's really a metal, free electrons largely hide the infrared lines.", "A separate calculation of its harmonic spectrum, by frozen waves, found no imaginary mode at its own wavevectors.", "The remaining notes are on the crystal's structure and ground state.", "Learned potentials relaxed some other structures of this formula and put them higher, and DFT didn't calculate them, so one may still be lower.", "DFT often gives a metal weak moments that the real one lacks, so this one's may not be real."]}, "run_times": {"this_property": ["r²SCAN relaxation in a fixed cell, 5 runs (6 atoms, 864 k-points, spin-polarised): from 12 s (2 steps) to 17 s (3 steps) on 16 vCPUs (AMD EPYC), summing to 74 s.", "r²SCAN finite-difference Γ-point phonons with their ground state, 3 runs (6 atoms, 864 k-points, spin-polarised): 6.8 to 7.3 min each on 16 vCPUs (AMD EPYC), summing to 21 min.", "Together these used 5.9 vCPU-hours."]}}